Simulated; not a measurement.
{"material": "amorphous SiO₂/largely crystalline HfO₂ with an oxide layer of 75% Nb and 25% Te", "family": "dipole layers between amorphous silica and largely crystalline hafnia", "design": {"dopant": "Te", "codopant": "Nb", "share": 75}, "added_cations_1e14_per_cm2": {"Nb": 5.44, "Te": 1.81}, "method": "Learned potentials made this structure. NEP89 quenched the two films, and PET-MAD relaxed them, and then, with every mass set to 25 u, melted the middle of the stack at 5000 K, held it at 3200 K for 4.5 ps, cooled it to 1400 K in 9 ps and then to 100 K, and relaxed it. r²SCAN at 500 eV (PAW, Γ point, dipole correction) then relaxed it for up to 12 steps, towards 0.12 eV/Å. Atoms tagged 0 stayed where the potentials put them, and those tagged 2 moved as one body. The undoped stacks' and crystalline oxides' values were calculated beforehand in the DFT code, with the same PAW files. A threshold shift is the vacuum step of a blank, which is the same stack with a layer of HfO₂, less this stack's.", "check_against_measurements": "This method missed its check: for six elements, differences between mean shifts were 0.32 V off, where 0.25 was allowed and predicting no change gives 0.44. That supports a large change's direction, and not its size. The other quantities are unchecked. No measured shift was compared for Nb. No measured shift was compared for Te.", "limits": "There is no silicon channel, gate metal or fixed charge, and the layer was put at the interface by hand. The potentials have no explicit long-range electrostatics. PET-MAD's energies favour large dipoles more than r²SCAN's do, so it probably exaggerates differences between layers. The slab's free faces can set its gap. The melt's height is fixed by an assumed volume for each oxide, which the added thickness mostly repeats.", "note": "This is one small glass. Its step scatters from glass to glass by 0.6 to 1.2 V, depending on the layer, so only the mean of many is a prediction. A state's shares are as the DFT code divides it among the atoms, and another division would give other shares.", "zero_of_the_shifts": "The blank only adds HfO₂ to HfO₂, which should shift nothing, yet its vacuum step lies 0.26 ± 0.05 V from that of the stack with no layer, for an unknown cause. So the zero of these shifts is unsure by about that much, and those from the blank were mostly more negative than the measured ones.", "threshold_shift_of_all_cells_V": {"mean": -0.487, "standard_error": 0.064, "cells": 126, "mean_from_the_stack_with_no_layer": -0.21}, "r2SCAN": {"vacuum_step_hafnia_less_silica_eV": -1.306, "slab_gap_eV": 3.403, "highest_filled_state_shares": {"O": 0.95, "Si": 0.0, "Hf": 0.05, "Te": 0.0, "Nb": 0.0}, "lowest_empty_state_shares": {"O": 0.32, "Si": 0.0, "Hf": 0.02, "Te": 0.07, "Nb": 0.59}, "threshold_shift_V": -0.552, "largest_force_left_eV_per_angstrom": 0.046, "dopants": {"Nb": {"effective_coordination_number": 4.32, "oxygen_bond_angstrom": 1.905, "share_of_its_oxygens_on_Si": 0.14, "share_of_its_oxygens_on_Hf": 0.41}, "Te": {"effective_coordination_number": 3.44, "oxygen_bond_angstrom": 1.911, "share_of_its_oxygens_on_Si": 0.43, "share_of_its_oxygens_on_Hf": 0.14}}, "Si_O_Si_bridges": 45, "oxygens_on_one_Si": 6, "O_O_bonds": 0}, "structure_from_the_learned_potentials": {"cell_angstrom": [10.5, 10.5, 30.0], "elements": "O O Si O Si O O O O O Si Si O O O O O O O Si O O Si O O O O O Si O O O O Si O Si O Si O O Si O O O Si O O O Si O Si Si Si Si Si O O O O O O O O O Si Si Si Si O Si O Si Hf O O O Hf Hf O O O O O O Hf Hf O O O O O O O O O O O O O O O Hf Hf O O Hf Hf O O Hf Hf O O O Hf O O Hf Hf Hf O Hf O O O O O Hf O O Hf Hf O Hf O O O O Hf Hf O O Hf Hf O O Te Nb O Nb O O O O O Nb O O Te O O O O Nb Nb Nb O O O O O", "tags": "000100110111100000111011001101010000010101100100101111111100111110000000112212212121222121111221222222112111122221221122112121122211211112121112111111111111111111111111111", "positions_angstrom": [[3.497, 2.172, 6.318], [4.709, 10.22, 8.645], [0.591, 2.062, 8.68], [7.424, 2.564, 9.359], [2.102, 1.363, 6.328], [1.678, 7.81, 5.22], [0.702, 2.045, 10.315], [3.893, 3.449, 11.834], [9.574, 1.588, 8.336], [8.495, 0.397, 10.524], [7.137, 4.091, 9.766], [9.801, 5.105, 11.278], [6.061, 4.386, 10.925], [1.025, 2.388, 5.663], [9.637, 4.157, 6.411], [4.038, 8.484, 5.872], [7.383, 0.137, 8.287], [5.687, 0.768, 6.478], [4.735, 7.879, 10.86], [4.595, 4.831, 11.394], [0.054, 5.935, 10.093], [10.448, 8.305, 8.953], [4.589, 1.026, 9.61], [8.506, 4.554, 10.481], [1.365, 6.654, 7.601], [8.922, 6.267, 8.032], [8.404, 7.49, 10.343], [2.325, 7.774, 9.869], [2.509, 8.99, 5.978], [9.566, 9.077, 12.118], [2.26, 10.498, 5.453], [3.245, 1.181, 10.541], [4.19, 7.248, 8.249], [8.236, 1.189, 9.155], [9.948, 6.637, 5.686], [6.011, 10.142, 7.62], [7.526, 5.428, 5.991], [3.806, 7.11, 9.785], [5.747, 3.474, 6.393], [5.214, 9.101, 13.121], [4.978, 2.168, 6.933], [9.468, 6.282, 12.371], [0.058, 3.881, 12.011], [4.911, 2.234, 8.576], [9.001, 5.64, 6.54], [4.043, 1.224, 17.251], [5.216, 6.1, 6.353], [1.629, 1.094, 7.877], [0.45, 2.295, 11.913], [0.963, 3.523, 8.04], [6.781, 9.118, 13.602], [9.56, 6.992, 9.31], [2.706, 1.548, 14.136], [4.181, 1.853, 11.761], [8.732, 7.672, 11.937], [3.753, 5.538, 10.201], [4.612, 6.732, 17.266], [1.656, 1.991, 12.961], [6.573, 4.87, 8.446], [2.074, 9.091, 7.531], [7.426, 7.81, 12.865], [5.533, 1.336, 10.952], [9.796, 1.302, 12.496], [4.069, 1.312, 13.263], [8.856, 0.065, 12.052], [6.244, 4.941, 6.839], [4.938, 7.596, 6.881], [1.471, 7.997, 8.526], [6.199, 8.6, 7.153], [1.042, 6.544, 6.002], [1.518, 5.007, 5.718], [0.704, 3.779, 6.438], [9.833, 8.913, 20.702], [6.865, 9.046, 15.193], [6.364, 6.527, 22.964], [9.864, 4.004, 22.774], [6.332, 3.746, 20.643], [8.114, 5.412, 23.257], [8.109, 9.291, 24.71], [8.133, 10.413, 21.06], [6.364, 4.003, 22.773], [8.124, 5.121, 21.141], [2.863, 6.526, 22.966], [2.891, 10.302, 19.072], [4.613, 5.413, 23.256], [1.112, 0.164, 23.242], [8.116, 6.852, 24.777], [4.546, 2.59, 20.724], [9.862, 1.284, 22.956], [1.179, 2.593, 20.892], [6.316, 7.68, 18.887], [8.043, 7.853, 20.864], [4.55, 5.125, 21.094], [4.611, 9.292, 24.714], [4.613, 6.851, 24.78], [2.972, 4.964, 18.943], [6.36, 9.255, 22.761], [4.611, 4.038, 24.726], [9.863, 6.53, 22.954], [4.611, 1.596, 24.771], [9.864, 9.258, 22.759], [6.364, 8.002, 24.347], [4.612, 6.384, 19.385], [4.592, 10.388, 21.05], [2.863, 9.253, 22.76], [8.162, 6.32, 19.461], [9.883, 3.682, 20.683], [9.88, 2.226, 19.178], [9.838, 10.205, 19.095], [1.112, 5.412, 23.255], [9.864, 8.0, 24.342], [1.114, 4.038, 24.727], [1.112, 1.596, 24.773], [1.427, 6.873, 14.67], [2.863, 8.001, 24.347], [2.862, 1.279, 22.955], [1.043, 0.439, 17.312], [4.697, 1.113, 19.298], [9.863, 2.746, 24.354], [6.363, 2.745, 24.353], [2.751, 4.958, 16.186], [1.095, 1.141, 19.418], [8.112, 4.038, 24.729], [8.088, 2.629, 20.899], [2.861, 4.003, 22.771], [4.668, 7.851, 20.842], [2.686, 2.468, 18.861], [4.611, 0.163, 23.241], [1.108, 6.851, 24.777], [6.362, 1.279, 22.958], [8.045, 1.234, 19.413], [2.859, 3.774, 20.612], [8.113, 1.596, 24.775], [2.869, 8.946, 20.644], [1.092, 10.387, 21.04], [6.371, 5.18, 19.252], [9.871, 7.562, 19.151], [1.112, 9.291, 24.713], [1.057, 6.402, 19.418], [8.113, 0.166, 23.241], [6.356, 10.402, 19.154], [1.087, 7.858, 20.939], [6.352, 9.021, 20.62], [2.863, 2.745, 24.351], [1.2, 5.144, 21.072], [9.226, 5.645, 15.07], [3.973, 7.721, 12.732], [2.782, 10.315, 16.791], [7.552, 10.437, 13.023], [9.423, 9.948, 17.201], [6.394, 2.366, 19.066], [9.87, 5.049, 19.251], [6.488, 6.522, 15.493], [2.817, 7.473, 19.216], [7.965, 8.877, 17.456], [6.181, 8.161, 16.826], [0.916, 6.436, 17.245], [8.246, 6.166, 17.397], [7.605, 5.138, 15.982], [4.652, 5.881, 12.657], [8.517, 0.979, 17.162], [5.022, 3.749, 17.085], [2.508, 0.116, 14.92], [10.498, 6.948, 15.735], [3.356, 3.342, 17.074], [3.057, 6.784, 16.127], [10.045, 8.787, 15.736], [2.37, 8.501, 16.743], [4.081, 7.309, 14.704], [4.837, 9.318, 16.909], [2.79, 2.603, 15.338]]}, "structure_after_r2SCAN": {"cell_angstrom": [10.5, 10.5, 30.0], "elements": "O O Si O Si O O O O O Si Si O O O O O O O Si O O Si O O O O O Si O O O O Si O Si O Si O O Si O O O Si O O O Si O Si Si Si Si Si O O O O O O O O O Si Si Si Si O Si O Si Hf O O O Hf Hf O O O O O O Hf Hf O O O O O O O O O O O O O O O Hf Hf O O Hf Hf O O Hf Hf O O O Hf O O Hf Hf Hf O Hf O O O O O Hf O O Hf Hf O Hf O O O O Hf Hf O O Hf Hf O O Te Nb O Nb O O O O O Nb O O Te O O O O Nb Nb Nb O O O O O", "tags": "000100110111100000111011001101010000010101100100101111111100111110000000112212212121222121111221222222112111122221221122112121122211211112121112111111111111111111111111111", "positions_angstrom": [[3.497, 2.172, 6.318], [4.709, 10.22, 8.645], [0.591, 2.062, 8.68], [7.432, 2.566, 9.391], [2.102, 1.363, 6.328], [1.678, 7.81, 5.22], [0.666, 2.049, 10.314], [3.827, 3.414, 11.828], [9.574, 1.588, 8.336], [8.479, 0.37, 10.507], [7.104, 4.091, 9.782], [9.76, 5.126, 11.292], [5.992, 4.355, 10.912], [1.025, 2.388, 5.663], [9.637, 4.157, 6.411], [4.038, 8.484, 5.872], [7.383, 0.137, 8.287], [5.687, 0.768, 6.478], [4.726, 7.793, 10.854], [4.523, 4.794, 11.379], [0.024, 5.93, 10.098], [10.448, 8.305, 8.953], [4.573, 1.025, 9.604], [8.441, 4.596, 10.527], [1.365, 6.654, 7.601], [8.922, 6.267, 8.032], [8.391, 7.508, 10.344], [2.319, 7.756, 9.866], [2.509, 8.99, 5.978], [9.516, 9.1, 12.147], [2.26, 10.498, 5.453], [3.207, 1.163, 10.504], [4.19, 7.248, 8.249], [8.236, 1.189, 9.155], [9.948, 6.637, 5.686], [6.011, 10.142, 7.62], [7.526, 5.428, 5.991], [3.787, 7.065, 9.769], [5.747, 3.474, 6.393], [5.112, 9.044, 13.066], [4.978, 2.168, 6.933], [9.459, 6.319, 12.378], [0.007, 3.89, 12.012], [4.911, 2.234, 8.576], [9.001, 5.64, 6.54], [3.83, 1.219, 17.204], [5.216, 6.1, 6.353], [1.629, 1.094, 7.877], [0.372, 2.301, 11.901], [0.963, 3.523, 8.04], [6.671, 9.106, 13.561], [9.548, 7.001, 9.313], [2.612, 1.526, 14.103], [4.115, 1.82, 11.752], [8.694, 7.694, 11.942], [3.693, 5.491, 10.169], [4.373, 6.736, 17.192], [1.582, 1.952, 12.913], [6.573, 4.87, 8.446], [2.074, 9.091, 7.531], [7.376, 7.807, 12.86], [5.489, 1.325, 10.964], [9.689, 1.342, 12.492], [3.987, 1.272, 13.252], [8.784, 0.073, 12.052], [6.244, 4.941, 6.839], [4.938, 7.596, 6.881], [1.471, 7.997, 8.526], [6.199, 8.6, 7.153], [1.042, 6.544, 6.002], [1.518, 5.007, 5.718], [0.704, 3.779, 6.438], [9.612, 8.877, 20.628], [6.682, 9.071, 15.156], [6.139, 6.477, 22.887], [9.639, 3.954, 22.697], [6.114, 3.714, 20.562], [7.888, 5.362, 23.179], [7.884, 9.241, 24.633], [7.916, 10.369, 20.983], [6.138, 3.953, 22.696], [7.896, 5.079, 21.054], [2.638, 6.476, 22.889], [2.67, 10.26, 19.0], [4.388, 5.363, 23.179], [0.887, 0.114, 23.165], [7.891, 6.802, 24.699], [4.319, 2.553, 20.65], [9.637, 1.234, 22.879], [0.949, 2.545, 20.833], [6.091, 7.641, 18.806], [7.817, 7.81, 20.78], [4.329, 5.086, 21.008], [4.386, 9.242, 24.637], [4.388, 6.801, 24.702], [2.774, 4.906, 18.848], [6.135, 9.205, 22.684], [4.386, 3.988, 24.648], [9.638, 6.48, 22.877], [4.386, 1.546, 24.694], [9.638, 9.208, 22.682], [6.139, 7.952, 24.27], [4.391, 6.344, 19.301], [4.361, 10.344, 20.976], [2.638, 9.203, 22.683], [7.943, 6.292, 19.379], [9.657, 3.64, 20.608], [9.654, 2.2, 19.104], [9.618, 10.176, 19.027], [0.887, 5.362, 23.178], [9.638, 7.95, 24.264], [0.889, 3.988, 24.65], [0.887, 1.546, 24.696], [1.186, 6.822, 14.604], [2.638, 7.951, 24.27], [2.637, 1.229, 22.878], [0.827, 0.411, 17.239], [4.482, 1.079, 19.24], [9.638, 2.696, 24.277], [6.137, 2.695, 24.276], [2.532, 4.936, 16.131], [0.864, 1.108, 19.346], [7.886, 3.988, 24.652], [7.865, 2.587, 20.829], [2.636, 3.952, 22.694], [4.448, 7.809, 20.759], [2.441, 2.431, 18.805], [4.386, 0.113, 23.164], [0.883, 6.801, 24.7], [6.137, 1.229, 22.881], [7.824, 1.194, 19.344], [2.628, 3.732, 20.543], [7.887, 1.546, 24.698], [2.645, 8.9, 20.571], [0.866, 10.34, 20.961], [6.165, 5.144, 19.161], [9.654, 7.54, 19.069], [0.886, 9.241, 24.636], [0.825, 6.374, 19.347], [7.887, 0.116, 23.164], [6.131, 10.365, 19.091], [0.858, 7.813, 20.872], [6.128, 8.978, 20.549], [2.638, 2.695, 24.274], [0.987, 5.102, 20.988], [8.949, 5.556, 14.957], [3.872, 7.672, 12.679], [2.576, 10.286, 16.754], [7.45, 10.426, 12.98], [9.196, 9.891, 17.136], [6.178, 2.33, 19.004], [9.65, 5.019, 19.188], [6.288, 6.532, 15.467], [2.592, 7.429, 19.152], [7.725, 8.845, 17.43], [5.948, 8.16, 16.758], [0.695, 6.404, 17.167], [8.102, 6.115, 17.308], [7.364, 5.115, 15.931], [4.551, 5.843, 12.646], [8.304, 0.925, 17.086], [4.803, 3.751, 17.093], [2.351, 0.11, 14.88], [10.244, 6.852, 15.652], [3.148, 3.335, 17.045], [2.816, 6.76, 16.059], [9.791, 8.681, 15.69], [2.146, 8.475, 16.688], [3.864, 7.332, 14.647], [4.608, 9.325, 16.859], [2.679, 2.614, 15.269]]}, "run_times": ["melt and quench of 2 cells with the learned potential PET-MAD, 64 runs (171 atoms): 3,088 to 7,959 s each on 4 vCPUs (AMD EPYC, Intel Xeon).", "r²SCAN relaxation, 128 runs (171 atoms): 127 to 1,144 s each on 16 vCPUs (AMD EPYC, Intel Xeon).", "HSE06 single point, 4 runs (171 atoms): 452 to 833 s each on 16 vCPUs (AMD EPYC, Intel Xeon)."]}